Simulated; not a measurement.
{"formula": "LaNi4Si", "space_group": "Cmmm", "property": "plasma frequency and Fermi velocity", "method": {"name": "r²SCAN", "program": "The DFT code and BoltzTraP2 26.3.1", "known_error": "In our tests on 28 metals, its plasma frequencies missed the measured ones by 13% in the median and were mostly too high, most of all in the magnets Fe and FeSn, at 1.7 and 2.6 times the measured."}, "notes": ["BoltzTraP2 interpolated the bands from 963 irreducible k-points. The sums over the Fermi surface are at 300 K, without spin–orbit coupling. The plasma frequency is Drude's, unscreened. All electrons are taken to have one mean free path λ, which isn't calculated. Correlations that make electrons heavier are left out."], "structure": {"cell": {"a": 5.214, "b": 8.218, "c": 3.957}, "sites": [["La", "2a", 0, 0, 0], ["Ni", "4f", 0.25, 0.25, 0.5], ["Ni", "4i", 0, 0.342, 0], ["Si", "2c", 0.5, 0, 0.5]], "relaxed_in": "r²SCAN", "starting_structure": "a calculated one from the Materials Project"}, "values": {"plasma_frequency_eV": 3.88, "rms_fermi_velocity_1e5_m_per_s": 3.55, "resistivity_times_mean_free_path_1e-16_ohm_m2": 12.5, "lowest_plasma_frequency_eV": 3.25, "highest_plasma_frequency_eV": 4.53, "resistivity_times_mean_free_path_along_best_axis_1e-16_ohm_m2": 10.0, "resistivity_times_mean_free_path_along_worst_axis_1e-16_ohm_m2": 17.5}, "ground_state": {"method": "r²SCAN", "program": "dft", "energy_above_hull_meV_per_atom": 0, "magnetic_order": "none"}, "notes_on_the_results": {"notes": ["The plasma frequency is 4.53 eV along b, 3.76 along c and 3.25 along a, with a root mean square of 3.88.", "The resistivity times λ is 10.0 × 10⁻¹⁶ Ω m² along b, 12.1 along c and 17.5 along a, with a harmonic mean of 12.5."]}, "run_times": {"this_property": ["r²SCAN single point with band energies, 3 runs (6 atoms, 576 k-points): from 14 s (bands at 150 k-points) to 21 s (bands at 320 k-points) on 4 vCPUs (AMD EPYC), summing to 56 s.", "r²SCAN single point with band energies, 2 runs (6 atoms, 576 k-points): 9 s (bands at 372 k-points) and 13 s (bands at 963 k-points) on 16 vCPUs (AMD EPYC).", "BoltzTraP2, band interpolation and Boltzmann transport, 3 runs (6 atoms, 5 bands): from 4 s (150 irreducible k-points) to 9 s (963 irreducible k-points) on 4 vCPUs (Intel Xeon), summing to 21 s.", "Together these used 11 vCPU-minutes."]}}